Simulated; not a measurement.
{"stack_from_the_bottom_up": "Ir(111) | 4 atomic planes of Rh(111) | Ir(111)", "subject": "The electrical resistance and the adhesion of a thin crystalline layer between two conductors, as at the floor of a via in a chip's wiring.", "series": ["Conductors on both sides of 4 atomic planes of Rh(111) (what changes is the conductor, and with it the match of the lattices)", "Liners between two crystals of Ir(111) (what changes is the liner, which is one sheet, a film of about 1 nm, or a few such films)"], "method": {"structure": "Plane-wave PAW r²SCAN in our DFT code, at 0 K, with a smooth cutoff centred on 570 eV and no spin–orbit coupling. The slab has 56 atoms and 25 Å², with vacuum beyond it and a dipole correction. Its crystals share one plane lattice, at which each bulk was relaxed along the normal. Each lead's outer planes keep that bulk's spacing, and the upper ones move as one block. The rest was relaxed with 28 k-points in the plane and 0.2 eV of Gaussian smearing, without spin.", "search": "The learned potentials PET-MAD-XS and PET-MAD proposed forms, in 450 relaxations and short anneals. Those varied each crystal's translation and twin, and the number of each lead's atoms at its face (by whole formula units), which come from or go to its bulk. 2 of 2 independent searches ended within 0.01 J/m² of PET-MAD's lowest. r²SCAN relaxed 6 forms, and the lowest that kept both leads' crystals whole is given, whose start PET-MAD had put 0.02 J/m² over its own. The faces, their terminations and orientation, and the repeat were chosen, and not searched. The interfaces were kept sharp, so mixing and reaction weren't tried.", "resistance": "Landauer transmission at zero bias between two semi-infinite perfect crystals, from plane-wave PAW DFT in our DFT code, in r²SCAN, PBEsol, LAK (the meta-GGA of Lebeda, Aschebrock and Kümmel) and PBEsol+SOC (with spin–orbit coupling), all on one structure. The junction's potential comes from a slab of 96 atoms, with about 15 Å or more of each crystal, k-points that span 38 Å or more, a Gaussian smearing of 0.1 eV and no search for lower electronic states. In r²SCAN and PBEsol the program then solved that slab again with Fermi–Dirac occupations at 300 K, on k-points that it chose for an error of 2% in the resistance (576 inequivalent ones in r²SCAN, where the table of runs counts the first run's). Each crystal's potential comes from a bulk run of its own. The plane waves fade out smoothly around 570 eV in r²SCAN, 360 eV in PBEsol, 570 eV in LAK and 360 eV in PBEsol+SOC. The conductance per area, G, is averaged over the electrons' energies at 300 K, with the atoms at rest, and is summed over 1,922 inequivalent k-points in r²SCAN, which the program refined. With G₁ and G₂ the perfect crystals' ballistic conductances, the specific resistance is 1/G − (1/G₁ + 1/G₂)/2, a formula that takes the arriving electrons' directions to be randomised. 1 fΩ m² is 10⁻¹⁵ Ω m².", "adhesion": "The work of adhesion parts two materials. A bare lead is left with a perfect, pure face, for which any atoms come from or go to its bulk, and a film stays on its other side. The stack has the same layers from both ends, so only its upper side was parted. Each half keeps the stack's plane lattice, and was shaken and relaxed by r²SCAN, with no search for reconstructions. The energies are single points with 66 k-points and 0.15 eV of smearing, extrapolated to none, each with a search for lower electronic states, which tries other magnetic orders in r²SCAN only. PBEsol and RPBE use r²SCAN's structures, scaled evenly to their own mean volume of the two leads."}, "checks_and_errors": {"resistance": "This method missed its lab check. On sharp joins of 27 pairs of elemental metals, the main method differed from the resistances measured in cold, mostly sputtered multilayers by a factor of 1.8 on average, with 16 too high, and several off by over threefold. A magnet counted by a quarter of the sum of its two spins' resistances. Without the 4 pairs that mix most in those samples the mean factor was 1.6. Where two pairs' measurements differ by over 75%, it ordered them rightly 83% of the time. Through a layer of h-BN it was many orders of magnitude under the one measurement, whose transferred sheet may not have been in clean contact. We found no usable measurement for a conducting liner, a residue or a compound's join. As a second code, SIESTA with TBtrans repeated 88 of our smaller junctions in PBEsol, on the same structures and by the same formula. Of those, 53 had a liner or residue, and 81 were drawn at random. It gave no result on 2 more. It hadn't finished 2 more. Our DFT code's whole resistance differed from SIESTA's by a median 1.9%, and by at most 17%.", "adhesion": "Works of adhesion missed our lab check, on 12 similar pairs, nearly all with Cu. Clean cells at 0 K differed from the measurements, most of which were made hot, by 99% of their size on average (10 too high).", "our_tests_of_these_stacks": "In 12 stacks, longer leads with refined k-points moved the resistance by under 4%, but by 9% through graphene. In eight, denser k-points moved the work by under 1%. Relaxing 4 Å more of each lead moved the work by up to 3%, and the resistance by up to 4% in six joins and by 5, 9 and 21% through three crystalline films. In 11 such stacks drawn at random, a search of twice the effort from another seed found a form over 0.01 J/m² lower once, by 0.08 J/m². The match matters more: Mo(001) | TiN(001) | Mo(001) had about three times the resistance and twice the adhesion with Mo[100] along TiN[110], atom for atom, as with their cube axes aligned, at 8:9 cells.", "limits": "The film has no vacancies or grain boundaries, and its atoms are at rest, so it lacks a real film's own resistivity, and its resistance needn't rise with its thickness. A real liner is often amorphous, off its formula or oxidised. A small repeat has no widely spaced misfit dislocations, and fixes the crystals' orientation and strain."}, "layers_in_r²SCAN": {"lower Ir": {"crystal": "fcc", "surface_cells": 4, "principal_strains_in_the_plane_percent": [-0.4, -0.4], "strain_along_the_normal_percent": 0.2}, "Rh": {"crystal": "fcc", "surface_cells": 4, "principal_strains_in_the_plane_percent": [0.8, 0.8], "height_from_its_lowest_atom_to_its_highest_A": 6.57, "mean_and_largest_distance_of_an_atom_from_its_crystal's_site_A": [0.01, 0.01], "least_angle_between_its_closest_rows_and_those_of_the_crystal_below_deg": 0}, "upper Ir": {"crystal": "fcc", "surface_cells": 4, "principal_strains_in_the_plane_percent": [-0.4, -0.4], "strain_along_the_normal_percent": 0.2, "least_angle_between_its_closest_rows_and_those_of_the_crystal_below_deg": 0, "orientation": "the lower lead's"}, "atoms_added_to_the_lower_and_the_upper_lead's_perfect_face": [0, 0]}, "resistance": {"by_method": {"r²SCAN": {"specific_resistance_fOhm_m2": 0.0557, "conductance_per_fOhm_m2": 1.721, "perfect_crystal's_ballistic_conductance_per_fOhm_m2": 1.9, "percent_of_channels_reflected": 9.59, "program's_estimate_of_the_k_sum's_error_in_the_conductance_percent": 0.4}, "PBEsol": {"specific_resistance_fOhm_m2": 0.0509, "conductance_per_fOhm_m2": 1.755, "perfect_crystal's_ballistic_conductance_per_fOhm_m2": 1.93, "percent_of_channels_reflected": 8.93, "program's_estimate_of_the_k_sum's_error_in_the_conductance_percent": 0.5}, "LAK": {"specific_resistance_fOhm_m2": 0.0661, "conductance_per_fOhm_m2": 1.666, "perfect_crystal's_ballistic_conductance_per_fOhm_m2": 1.87, "percent_of_channels_reflected": 11.0, "program's_estimate_of_the_k_sum's_error_in_the_conductance_percent": 0.3}, "PBEsol+SOC": {"specific_resistance_fOhm_m2": 0.0712, "conductance_per_fOhm_m2": 1.617, "perfect_crystal's_ballistic_conductance_per_fOhm_m2": 1.83, "percent_of_channels_reflected": 11.5, "program's_estimate_of_the_k_sum's_error_in_the_conductance_percent": 0.2}}, "range_across_methods_as_percent_of_their_mean": 33.4, "what_it_adds_to_a_via_of_10_by_10_nm_in_r²SCAN_ohm": 0.557}, "adhesion": {"Rh | upper Ir": {"work_of_adhesion_J_m2": {"r²SCAN": 4.86, "PBEsol": 5.22, "RPBE": 3.98}, "work_functions_of_the_parted_faces_in_r²SCAN_eV": {"lower half": 5.1, "upper half": 5.57}}}, "with_copper_for_comparison": {"Cu(111) | 4 atomic planes of Rh(111) | Cu(111)": {"specific_resistance_fOhm_m2": {"r²SCAN": 0.265, "PBEsol": 0.264, "LAK": 0.257}, "work_of_adhesion_J_m2": {"r²SCAN": 3.64, "PBEsol": 3.87, "RPBE": 2.79}}}, "bonds_and_charges_in_r²SCAN": {"lower Ir | Rh": {"spacing_of_the_two_first_layers_A": 2.2, "their_ranges_of_heights_A": [0.0, 0.0], "pairs_of_the_two_materials": {"Ir-Rh": {"shortest_A": 2.7, "within_3.4_A": {"per_nm2": 47.2, "mean_A": 2.7}}}, "atoms_at_the_interface": {"lower Ir": {"Ir": {"atoms": 4, "mean_bader_charge_e": -0.04}}, "Rh": {"Rh": {"atoms": 4, "mean_bader_charge_e": 0.04}}}}, "Rh | upper Ir": {"spacing_of_the_two_first_layers_A": 2.2, "their_ranges_of_heights_A": [0.0, 0.0], "pairs_of_the_two_materials": {"Rh-Ir": {"shortest_A": 2.7, "within_3.4_A": {"per_nm2": 47.2, "mean_A": 2.7}}}, "atoms_at_the_interface": {"Rh": {"Rh": {"atoms": 4, "mean_bader_charge_e": 0.04}}, "upper Ir": {"Ir": {"atoms": 4, "mean_bader_charge_e": -0.04}}}}, "the leads' deeper relaxed planes": {"lower Ir": {"Ir": {"atoms": 8, "mean_bader_charge_e": 0.0}}, "upper Ir": {"Ir": {"atoms": 8, "mean_bader_charge_e": 0.0}}}, "net_bader_charge_e_per_nm2": {"lower Ir": -0.5, "Rh": 1.1, "upper Ir": -0.5}}, "notes": ["r²SCAN found moments of up to 0.3 μB in the lower half, counting the slab's far faces. The other methods' single points lost them, so those moments may be an artefact of r²SCAN."], "structure": {"about": "The relaxed slab. Its first 8 atoms and its next 8 are perfect crystal, which the lower and the upper lead continue.", "cell_A": [[5.4168, 0.0, 0.0], [-2.7084, 4.6911, 0.0], [0.0, 0.0, 42.0]], "atoms_A": [["Ir", 0.0, 3.127, 8.724], ["Ir", 1.354, 0.782, 8.724], ["Ir", 2.708, 3.127, 8.724], ["Ir", 4.063, 0.782, 8.724], ["Ir", -1.354, 3.909, 6.5], ["Ir", 0.0, 1.564, 6.5], ["Ir", 1.354, 3.909, 6.5], ["Ir", 2.708, 1.564, 6.5], ["Ir", 0.001, 1.555, 33.018], ["Ir", -1.353, 3.901, 33.018], ["Ir", 2.71, 1.555, 33.018], ["Ir", 1.355, 3.901, 33.018], ["Ir", 1.355, 0.773, 35.242], ["Ir", 0.001, 3.119, 35.242], ["Ir", 4.064, 0.773, 35.242], ["Ir", 2.71, 3.119, 35.242], ["Ir", 4.063, 0.78, 15.381], ["Ir", 2.709, 3.125, 15.381], ["Ir", 1.355, 0.78, 15.381], ["Ir", 0.001, 3.125, 15.381], ["Ir", 2.709, 1.562, 13.163], ["Ir", 1.354, 3.908, 13.163], ["Ir", 0.0, 1.562, 13.163], ["Ir", -1.354, 3.908, 13.163], ["Ir", 1.355, 2.345, 10.929], ["Ir", 2.71, -0.001, 10.929], ["Ir", -1.353, 2.345, 10.929], ["Ir", 0.001, -0.001, 10.929], ["Rh", -1.355, 2.342, 17.585], ["Rh", 1.354, 2.342, 17.585], ["Rh", 2.708, -0.004, 17.585], ["Rh", -0.001, -0.004, 17.585], ["Rh", 2.71, 1.561, 19.779], ["Rh", 0.001, 1.561, 19.779], ["Rh", -1.353, 3.907, 19.779], ["Rh", 1.356, 3.907, 19.779], ["Rh", 1.354, 0.776, 21.964], ["Rh", 4.062, 0.776, 21.964], ["Rh", 2.708, 3.121, 21.964], ["Rh", 0.0, 3.121, 21.964], ["Rh", -1.353, 2.341, 24.158], ["Rh", 1.356, 2.341, 24.158], ["Rh", 0.002, 4.686, 24.158], ["Rh", -2.707, 4.686, 24.158], ["Ir", 1.355, 3.903, 26.362], ["Ir", 2.709, 1.557, 26.362], ["Ir", -1.354, 3.903, 26.362], ["Ir", 0.001, 1.557, 26.362], ["Ir", 2.709, 3.12, 28.579], ["Ir", 4.064, 0.775, 28.579], ["Ir", 0.001, 3.12, 28.579], ["Ir", 1.355, 0.775, 28.579], ["Ir", -1.354, 2.338, 30.813], ["Ir", -2.708, 4.684, 30.813], ["Ir", 1.354, 2.338, 30.813], ["Ir", 0.0, 4.684, 30.813]]}, "run_times": ["r²SCAN relaxation of a bulk crystal, in our DFT code, 2 runs (1 atoms): 6 to 7 s each on 8 vCPUs (AMD EPYC).", "r²SCAN relaxation of the bulk crystals on their common plane lattice, in our DFT code (1 atoms): 56 s on 16 vCPUs (Intel Xeon).", "search for the stack's forms with the learned potentials PET-MAD-XS and PET-MAD, 2 runs (56 atoms): 217 to 291 s each on 16 vCPUs (AMD EPYC, Intel Xeon).", "r²SCAN relaxation of the stack, in our DFT code, 6 runs (56 atoms): 338 to 841 s each on 16 vCPUs (AMD EPYC, Intel Xeon).", "r²SCAN single point, in our DFT code, 3 runs (20 to 56 atoms): 1,029 to 2,502 s each on 16 vCPUs (Intel Xeon).", "r²SCAN relaxation of one of the parted halves, in our DFT code, 2 runs (20 to 36 atoms): 51 to 132 s each on 16 vCPUs (Intel Xeon).", "PBEsol relaxation of a bulk crystal, in our DFT code (1 atoms): 5 s on 8 vCPUs (AMD EPYC).", "PBEsol single point, in our DFT code, 3 runs (20 to 56 atoms): 171 to 961 s each on 16 vCPUs (AMD EPYC, Intel Xeon).", "RPBE relaxation of a bulk crystal, in our DFT code (1 atoms): 5 s on 8 vCPUs (AMD EPYC).", "RPBE single point, in our DFT code, 3 runs (20 to 56 atoms): 293 to 756 s each on 16 vCPUs (AMD EPYC, Intel Xeon).", "r²SCAN transmission in our DFT code (96 atoms): 487 s on 32 vCPUs (Intel Xeon).", "r²SCAN transmission in our DFT code (96 atoms): 457 s on one H100.", "PBEsol transmission in our DFT code (96 atoms): 345 s on 32 vCPUs (AMD EPYC).", "PBEsol transmission in our DFT code (96 atoms): 286 s on one H100.", "LAK transmission in our DFT code, 2 runs (96 atoms): 827 to 2,924 s each on 32 vCPUs (Intel Xeon).", "PBEsol+SOC transmission in our DFT code, 2 runs (96 atoms): 123 to 868 s each on one H100."]}